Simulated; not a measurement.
{"formula": "Pb2UO2(TeO3)3", "space_group": "P2_1/c", "property": "spin–orbit splittings at the band edges", "method": {"name": "r²SCAN with spin–orbit coupling", "program": "dft", "known_error": "In our tests on 11 semiconductors with no atom heavier than tellurium, r²SCAN's split-off energies were typically 5% under the measured ones (in Carrier and Wei, arXiv:cond-mat/0403409), while its gaps are usually too narrow, and its spin splittings have had only one test against measurement (Sakano et al., arXiv:1205.3005)."}, "notes": ["The bands, and so the gap, were made self-consistent with spin–orbit coupling, with no atom moved.", "The crystal has an inversion, which with time reversal keeps every level twofold, so no band's spins are split.", "Coordinates of k are in the reciprocal axes of the conventional cell.", "The remaining notes are on the crystal's structure and ground state.", "Where empty 5f levels set the gap, that in r²SCAN can be far narrower than a hybrid functional's, and we haven't tested it against measurement.", "With spin–orbit coupling a gap in r²SCAN is usually too narrow, so it needn't be nearer the real one than the gap without."], "caution": "The crystal's structure or ground state is in some doubt; see the notes after the results.", "structure": {"cell": {"a": 7.05, "b": 13.52, "c": 13.414, "beta": 120.1}, "sites": [["Pb", "4e", 0.1537, 0.0556, 0.4331], ["Pb", "4e", 0.1967, 0.0068, 0.9387], ["U", "4e", 0.1332, 0.2191, 0.7423], ["Te", "4e", 0.1682, 0.7419, 0.5733], ["Te", "4e", 0.4821, 0.5179, 0.7588], ["Te", "4e", 0.4803, 0.7371, 0.4128], ["O", "4e", 0.0098, 0.0972, 0.7296], ["O", "4e", 0.058, 0.7224, 0.1748], ["O", "4e", 0.079, 0.6079, 0.5522], ["O", "4e", 0.0846, 0.1987, 0.5498], ["O", "4e", 0.2072, 0.7117, 0.4067], ["O", "4e", 0.2572, 0.1591, 0.2606], ["O", "4e", 0.2495, 0.5245, 0.1156], ["O", "4e", 0.3506, 0.1769, 0.9402], ["O", "4e", 0.4378, 0.1482, 0.7552], ["O", "4e", 0.4992, 0.6309, 0.9573], ["O", "4e", 0.5011, 0.0341, 0.1333]], "relaxed_in": "r²SCAN", "starting_structure": "a measured one from the Crystallography Open Database"}, "values": {"r²SCAN_gap_without_the_coupling_eV": 2.03, "r²SCAN_gap_with_the_coupling_eV": 1.83, "valence_top_at": "near k = (0.08, 0, −0.42)", "conduction_bottom_at": "near k = (0.08, 0.33, 0.25)", "valence_spin_splitting_meV": 0, "valence_spin_splitting_coefficient_α_eV_Å": 0, "conduction_spin_splitting_meV": 0, "conduction_spin_splitting_coefficient_α_eV_Å": 0}, "ground_state": {"method": "r²SCAN", "program": "dft", "energy_above_hull_meV_per_atom": 0, "magnetic_order": "none"}, "notes_on_the_results": {"notes": ["Without the coupling, neither edge is a threefold level that lies clear of the other bands, so no split-off energy is given.", "The remaining notes are on the crystal's structure and ground state.", "The ground state's band edges weren't searched for again with spin–orbit coupling, so its gap with that may be too wide."]}, "run_times": {"this_property": ["r²SCAN+SOC single point with band energies (68 atoms, 8 k-points, with a search for the band edges over many further k-points): 2.8 min on 16 vCPUs (Intel Xeon)."]}}